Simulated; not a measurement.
{"formula": "Zr2Co2Ir", "space_group": "Immm", "property": "relaxed structure and formation energy", "method": {"name": "r²SCAN", "program": "dft", "known_error": "On magnetic metals in our tests, it missed measured formation enthalpies by 0.08 eV per atom and volumes by 2% on average. Its competing phases and elements may have used any of our builds. Put on one zero, their energies agreed within 0.13 meV per atom in nine of ten, but about one magnetic run in fifty ended in another state."}, "notes": ["A learned potential took the relaxation's first steps, and DFT finished it. No distortion of lower symmetry was looked for, except any that an order of spins or orbitals brings, so the crystal may be unstable against one.", "The values with spin–orbit coupling rest on a further run, with no atom moved and the spins started along c. All the others leave it out.", "The hull is built from a list of measured and predicted phases of these elements, in the same method. Most of those were relaxed by a learned potential and then loosely by DFT, which in a few left the potential's cell as it was.", "In our tests the cohesive energies of 22 transition metals missed by 0.4 eV per atom on average, and a compound carries its elements' errors in proportion.", "The states at the Fermi level are averaged over about 0.1 eV.", "The formation energy is relative to ω-Zr (lower in r²SCAN than its usual form), ferromagnetic fcc Co (lower in r²SCAN than its usual form) and fcc Ir.", "Our list of phases has no other structure of this formula, so none was compared.", "r²SCAN puts the magnetic metals Cr, Fe and Co too low in energy beside many of their compounds, so one that has been made can seem unstable, most of all where that element is among its competing phases. In our tests, the formation energies of CoSb, Co₂P, Zr₂Co, HfCo₂, FeGe, FeSi and Cr₃Si lay about 0.1 to 0.2 eV per atom above measured ones, but those of Pt's alloys with Cr or Fe (CrPt₃, FePt, FePt₃ and Fe₃Pt) lay about as far below."], "caution": "Some of these results are doubtful; see the notes after them.", "values": {"formation_energy_eV_per_atom": -0.386, "energy_above_hull_meV_per_atom": 154, "cohesive_energy_eV_per_atom": 5.98, "band_gap_eV": 0.0, "states_at_fermi_level_per_eV_per_atom": 0.76, "unenhanced_sommerfeld_coefficient_mJ_per_K2_per_mol_of_atoms": 1.79, "density_g_per_cm3": 10.39, "volume_Å3_per_atom": 15.75, "magnetic_order": "antiferromagnetic", "kind_of_order_is_decided_in_this_method": true, "net_moment_μB_per_formula_unit": 0.0, "formation_energy_with_spin_orbit_eV_per_atom": -0.391, "band_gap_with_spin_orbit_eV": 0.0, "states_at_fermi_level_with_spin_orbit_per_eV_per_atom": 0.79, "dimensions_of_bonding": 3, "is_polar": false, "nearest_neighbours_Å": {"Co–Co": 2.22, "Co–Ir": 2.52, "Zr–Co": 2.57}, "neighbours": {"Zr": "6 Co (2 at 2.57 and 4 at 2.88 Å), 4 Ir (2 at 2.90 and 2 at 3.07 Å) and 5 Zr (1 at 3.15 and 4 at 3.31 Å)", "Co": "2 Co at 2.22 and 2.67 Å, 2 Ir at 2.52 Å and 6 Zr (2 at 2.57 and 4 at 2.88 Å)", "Ir": "4 Co at 2.52 Å and 8 Zr (4 at 2.90 and 4 at 3.07 Å)"}, "lowest_mixture_of_other_formulas": [{"formula": "Zr2CoIr", "space_group": "Fm-3m", "share_of_atoms": 0.518, "formation_energy_eV_per_atom": -0.649, "structure_is_by_analogy": true}, {"formula": "Zr6Co23", "space_group": "Fm-3m", "share_of_atoms": 0.341, "formation_energy_eV_per_atom": -0.195, "structure_is_from": "the Materials Project"}, {"formula": "ZrIr", "space_group": "Cmcm", "share_of_atoms": 0.141, "formation_energy_eV_per_atom": -0.972, "structure_is_from": "the Materials Project"}], "energy_above_that_mixture_meV_per_atom": 154}, "structure": {"cell": {"a": 4.278, "b": 4.884, "c": 7.536}, "sites": [["Zr", "4i", 0, 0, 0.2913], ["Co", "4g", 0, 0.2732, 0], ["Ir", "2b", 0, 0.5, 0.5]], "relaxed_in": "r²SCAN", "before_relaxation": {"source": "a calculated one from the Alexandria database", "space_group": "Immm", "cell": {"a": 4.265, "b": 4.939, "c": 7.597}, "sites": [["Zr", "4i", 0, 0, 0.293], ["Co", "4g", 0, 0.2697, 0], ["Ir", "2b", 0, 0.5, 0.5]]}}, "notes_on_the_results": {"notes": ["DFT often gives a metal weak moments that the real one lacks, so this one's may not be real."]}, "run_times": {"relaxation_and_ground_state": ["The learned potential PET-OMat, first guess at the structure, which DFT may not use (5 atoms): 14 s on 4 vCPUs (AMD EPYC).", "r²SCAN single point, 11 runs: from 11 s (5 atoms, 432 k-points, light settings) to 62 s (10 atoms, 216 k-points, spin-polarised, light settings) on 4 vCPUs (Intel Xeon), summing to 5.9 min.", "r²SCAN single point, 9 runs (spin-polarised): from 6 s (10 atoms, 240 k-points, light settings) to 2.6 min (20 atoms, 128 k-points, light settings) on 16 vCPUs, summing to 4.8 min.", "r²SCAN relaxation, 2 runs (spin-polarised, 5 steps): 23 s (5 atoms, 480 k-points) and 23 s (10 atoms, 288 k-points) on 16 vCPUs.", "r²SCAN single point with band energies (10 atoms, 600 k-points, bands at 418 k-points, spin-polarised): 36 s on 16 vCPUs (AMD EPYC).", "r²SCAN single point with density of states (10 atoms, 120 k-points, 960-point k-mesh for the density of states, spin-polarised): 13 s on 16 vCPUs (AMD EPYC).", "r²SCAN+SOC single point with density of states (10 atoms, 120 k-points, 960-point k-mesh for the density of states): 46 s on 16 vCPUs (AMD EPYC).", "Together these used 2.3 vCPU-hours."]}}